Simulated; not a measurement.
{"formula": "Sc2Mg3Zr3", "space_group": "Amm2", "property": "electric field gradients and quadrupole couplings", "method": {"name": "r²SCAN", "program": "dft", "known_error": "In our tests on 74 crystals, none a known magnet or with a U, 83 quadrupole couplings lay typically 10% from the measured ones, but small ones can be far off, and in four salts with nearly degenerate d orbitals Fe's Mössbauer splittings were mostly 1.6 to 3 times too large."}, "notes": ["The gradients are for atoms at rest. Vzz is the tensor's principal value of largest size. A coupling is the size of eQVzz/h, for the isotope's tabulated quadrupole moment Q (Stone, IAEA, INDC(NDS)-0833, 2021). A site's number counts its element's sites in the structure's order."], "caution": "Some of these results are doubtful; see the notes after them.", "values": {"sites": {"Sc1": {"Vzz_1e21_V_per_m2": -2.9, "asymmetry": 0.07, "Vzz_axis": "along c", "isotope": "45Sc", "quadrupole_coupling_size_MHz": 15.5, "highest_NQR_line_MHz": 3.31}, "Sc2": {"Vzz_1e21_V_per_m2": -1.88, "asymmetry": 0.61, "Vzz_axis": "along b (towards a neighbouring Zr)", "isotope": "45Sc", "quadrupole_coupling_size_MHz": 10.0, "highest_NQR_line_MHz": 2.06}, "Mg1": {"Vzz_1e21_V_per_m2": -1.32, "asymmetry": 0.87, "isotope": "25Mg", "quadrupole_coupling_size_MHz": 6.34, "highest_NQR_line_MHz": 1.71}, "Mg2": {"Vzz_1e21_V_per_m2": -1.49, "asymmetry": 0.71, "isotope": "25Mg", "quadrupole_coupling_size_MHz": 7.15, "highest_NQR_line_MHz": 1.98}, "Zr1": {"Vzz_1e21_V_per_m2": 4.15, "asymmetry": 0.52, "isotope": "91Zr", "quadrupole_coupling_size_MHz": 17.7, "highest_NQR_line_MHz": 5.06}, "Zr2": {"Vzz_1e21_V_per_m2": -3.55, "asymmetry": 0.47, "isotope": "91Zr", "quadrupole_coupling_size_MHz": 15.1, "highest_NQR_line_MHz": 4.36}}}, "structure": {"cell": {"a": 5.066, "b": 6.291, "c": 11.618}, "sites": [["Sc", "2a", 0, 0, 0], ["Sc", "2b", 0.5, 0, 0.3405], ["Mg", "2a", 0, 0, 0.5031], ["Mg", "4e", 0.5, 0.2426, 0.0967], ["Zr", "2b", 0.5, 0, 0.8362], ["Zr", "4d", 0, 0.2404, 0.7592]], "relaxed_in": "r²SCAN", "starting_structure": "a calculated one from the Open Quantum Materials Database"}, "ground_state": {"method": "r²SCAN", "program": "dft", "energy_above_hull_meV_per_atom": 113, "magnetic_order": "antiferromagnetic", "kind_of_order_is_decided_in_this_method": false}, "notes_on_the_results": {"notes": ["At Mg1, Mg2, Zr1 and Zr2, a coarser mesh of k-points may change the gradient by up to a quarter, or by 0.04 × 10²¹ V/m² where it is small.", "The gradients are those of the magnetic state, whose order, uneven filling of the orbitals or slight distortion can give a site a gradient or an asymmetry that the structure's symmetry forbids. Where it makes a site's atoms differ, the largest is given. Vzz runs from −3.55 to −3.03 at Zr2. An NQR line leaves out the hyperfine field of that order, which would split it.", "Where the asymmetry is near 1, Vzz's sign and axis say little.", "The remaining notes are on the crystal's structure and ground state.", "The magnetic order is undecided, since the lowest states are too close to rank with confidence. Only some starts reach its moments, and DFT often gives such a metal moments that the real one lacks, so this one's may not be real."]}, "run_times": {"this_property": ["r²SCAN single point with electric field gradients, 2 runs (16 atoms, spin-polarised): 1.7 min (256 k-points) and 4.1 min (600 k-points) on 16 vCPUs (AMD EPYC)."]}}